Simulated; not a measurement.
{"formula": "La6Cu2Ag", "space_group": "Immm", "property": "Bader charges", "method": {"name": "r²SCAN, with Bader's analysis of the density", "program": "our DFT code", "known_error": "In our tests on over 100 crystals, our DFT code's and VASP's mean charges of an element differed by 0.01 e in the median, and by about 0.3 e at most, in perchlorates, where our DFT code's match a calculation with all the electrons."}, "notes": ["Sites are numbered by element in the order of the structure's list, and are given only where an element's atoms differ by 0.05 e or more.", "A Bader charge is not an oxidation state: in a salt it's usually smaller, and in an alloy it also counts how the atoms share the space.", "Our own script averages the atoms' charges, and gives any maximum of the density on a bond between two like atoms of a non-metal or metalloid to those atoms.", "Electrons between the atoms, as in an electride, count as an atom's unless the density has a maximum there."], "values": {"mean_charges_e": {"La": 0.74, "Cu": -1.36, "Ag": -1.75}, "charges_of_unlike_sites_e": {"La1": 0.63, "La2": 0.82, "La3": 0.79, "Ag1": -1.85, "Ag2": -1.64}, "mean_basin_volumes_Å3": {"La": 30.4, "Cu": 25.0, "Ag": 36.1}}, "structure": {"cell": {"a": 9.957, "b": 10.258, "c": 10.518}, "sites": [["La", "8l", 0, 0.3152, 0.2493], ["La", "8m", 0.1908, 0, 0.1715], ["La", "8n", 0.2767, 0.3284, 0], ["Cu", "4g", 0, 0.1517, 0], ["Cu", "4i", 0, 0, 0.3812], ["Ag", "2b", 0, 0.5, 0.5], ["Ag", "2d", 0.5, 0, 0.5]], "relaxed_in": "r²SCAN", "starting_structure": "a calculated one from the Alexandria database"}, "ground_state": {"method": "r²SCAN", "program": "our DFT code", "energy_above_hull_meV_per_atom": 31, "magnetic_order": "none"}, "run_times": {"this_property": ["Our DFT code, r²SCAN single point with Bader charges (18 atoms, 192 k-points): 70 s on 16 vCPUs (Intel Xeon)."]}}